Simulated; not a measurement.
{"material": "amorphous Si₅₅H₄₅ at 2.042 g/cm³", "nominal_atomic_percent": {"H": 45.0, "Si": 55.0}, "how_its_cells_were_made": "Learned potentials (NEPs) cooled 6 melts of about 147 atoms (starting temperature 1900 to 2100 K) at 4.2 to 270 K/ps, at the stated density. Of several coolings of each, the amorphous one of lowest energy was annealed by the learned potential PET-MAD. The amorphous ones were 6 from NEP89. VASP, in r²SCAN+rVV10 without spin, then relaxed each glass's atoms at 0 K. Springs hindered gas molecules from forming while it was hot. The density is an input. So fast a quench leaves far more dangling bonds than a real film has, and the composition may really crystallise or unmix.", "cell": "Number 1 of 6. One cell's values scatter about the glass's.", "atoms_in_the_cell": {"H": 66, "Si": 81}, "structure": {"method": "A learned potential's quench, last relaxed in r²SCAN+rVV10 by our DFT code.", "cubic_cell_side_angstrom": 12.394, "positions_angstrom": {"H": [[8.4, 4.45, 0.75], [5.32, 2.34, 6.53], [8.81, 4.06, 6.65], [12.09, 1.33, 9.01], [3.74, 9.91, 1.13], [8.39, 8.8, 7.37], [1.93, 11.33, 2.92], [0.6, 0.1, 7.54], [2.96, 10.01, 4.29], [3.18, 1.61, 2.84], [3.15, 12.01, 0.93], [11.32, 7.47, 8.01], [6.66, 1.97, 5.17], [7.04, 3.94, 4.62], [4.5, 9.11, 11.4], [9.49, 5.97, 7.99], [0.57, 3.12, 0.04], [11.69, 5.3, 8.66], [3.32, 0.4, 9.03], [1.66, 5.17, 9.2], [1.48, 1.31, 4.01], [4.54, 6.7, 11.35], [8.78, 6.1, 1.77], [9.51, 1.07, 0.4], [12.21, 11.49, 3.09], [10.73, 3.96, 11.81], [0.93, 0.34, 1.26], [3.77, 2.16, 8.28], [1.13, 6.79, 7.76], [1.4, 2.9, 10.61], [0.03, 1.79, 11.13], [8.42, 1.9, 6.73], [6.64, 8.23, 10.78], [10.1, 5.93, 10.79], [4.75, 7.77, 9.35], [11.02, 11.65, 6.92], [3.74, 11.89, 3.12], [6.06, 9.95, 9.67], [12.01, 9.74, 0.19], [3.88, 10.69, 9.27], [0.97, 2.24, 2.13], [7.83, 1.21, 11.51], [2.45, 4.97, 0.34], [1.52, 3.82, 7.09], [5.36, 11.93, 2.09], [4.59, 1.19, 0.58], [6.23, 3.21, 0.7], [2.73, 7.57, 11.15], [10.9, 3.28, 10.05], [8.22, 3.29, 11.8], [3.85, 11.63, 7.15], [4.84, 3.05, 3.96], [8.21, 9.73, 9.59], [8.28, 8.65, 11.81], [10.46, 2.06, 6.24], [0.05, 4.47, 10.71], [6.78, 3.52, 7.39], [5.59, 1.76, 11.23], [4.68, 4.58, 5.0], [6.8, 7.95, 8.83], [1.58, 8.65, 9.58], [1.85, 1.84, 8.3], [4.22, 12.08, 11.15], [8.15, 6.68, 9.88], [2.48, 7.02, 9.5], [9.9, 2.88, 7.95]], "Si": [[2.69, 4.02, 6.18], [3.88, 2.16, 6.8], [8.07, 10.87, 1.85], [1.03, 11.97, 6.21], [4.19, 3.88, 9.75], [5.3, 4.36, 0.75], [2.53, 8.75, 3.61], [10.72, 0.25, 0.75], [0.47, 2.36, 8.26], [5.8, 1.92, 3.96], [0.37, 4.46, 9.27], [9.62, 8.47, 0.0], [8.8, 8.36, 3.85], [0.18, 6.33, 0.27], [9.25, 9.59, 8.54], [6.86, 9.3, 3.08], [0.16, 1.0, 4.6], [1.18, 9.76, 6.77], [10.14, 10.43, 1.05], [11.14, 8.37, 9.18], [5.95, 2.35, 9.91], [4.71, 6.01, 4.55], [7.94, 12.37, 10.69], [5.79, 0.39, 0.95], [9.88, 11.72, 7.86], [1.84, 11.58, 1.47], [3.24, 8.6, 6.74], [1.17, 11.3, 10.63], [5.26, 9.78, 6.73], [5.92, 8.96, 11.84], [11.94, 0.41, 11.24], [6.77, 8.21, 7.38], [3.13, 3.66, 0.62], [10.08, 0.31, 9.9], [11.28, 10.33, 3.04], [8.05, 0.5, 7.06], [11.87, 2.54, 6.19], [10.9, 3.36, 2.38], [11.95, 8.53, 5.67], [2.77, 2.56, 11.02], [11.81, 6.77, 2.41], [0.26, 8.6, 3.46], [6.55, 6.44, 6.01], [2.72, 7.0, 5.07], [7.93, 3.45, 10.36], [4.03, 5.1, 7.8], [6.53, 0.38, 8.84], [3.05, 0.3, 10.48], [7.26, 1.76, 2.17], [12.11, 4.86, 3.67], [4.59, 12.33, 4.23], [6.08, 10.65, 4.78], [1.1, 9.89, 0.07], [8.7, 0.28, 3.24], [8.64, 3.65, 1.97], [10.05, 9.95, 4.97], [5.27, 10.83, 8.76], [10.95, 7.11, 11.12], [2.08, 4.6, 3.95], [6.35, 4.91, 7.68], [2.3, 2.77, 2.54], [10.92, 1.08, 2.92], [5.8, 5.79, 2.5], [7.64, 4.86, 3.61], [11.87, 4.05, 0.36], [3.6, 8.5, 1.62], [9.6, 5.32, 6.65], [2.05, 7.74, 0.05], [8.56, 6.42, 4.97], [5.3, 5.45, 11.11], [0.67, 9.69, 9.03], [9.61, 7.32, 1.99], [5.83, 7.91, 1.57], [9.78, 2.57, 9.39], [7.2, 5.54, 9.78], [6.87, 11.08, 12.24], [3.26, 0.11, 6.1], [3.6, 7.24, 8.57], [8.18, 11.55, 5.2], [11.7, 4.83, 5.9], [0.7, 6.59, 6.34]]}}, "density": {"method": "It's an input.", "g_per_cm3": 2.04}, "pressure": {"method": "The static pressure at that density, in r²SCAN+rVV10 by our DFT code.", "known_error": "It was within 1.5 GPa of VASP's in 19 films. It depends on the quench, and isn't a prediction of a deposited film's stress.", "gpa": 6.7}, "thermal_conductivity": {"method": "Calculated by the harmonic theory of Allen and Feldman, in r²SCAN+rVV10 without spin, by our plane-wave PAW DFT code. That relaxed the cell's atoms again at its volume, to 0.003 eV/Å, and found its force constants by perturbation theory, at 500 eV and the k-point (¼, ¼, ¼). They were interpolated to 4×4×4 wavevectors, with the long-ranged forces of the Born charges. A mode's diffusivity sums its couplings to the others by the heat flux, and we gave that sum's delta function a Gaussian's standard deviation of 1.1 meV, which is four spacings of the lower half of the modes. The modes have Bose–Einstein statistics, and the structure is frozen at every temperature. Anharmonicity, the long free paths of sound waves, any electrons' heat and a film's interfaces are left out.", "known_error": "It failed its check, and can read far too low. For 17 films of silicon nitride, silicon and carbon at room temperature, it gave a median 0.7 of the measured value, and 0.4 to 1.0 for eight in ten. It told them apart no better than one constant does. Hydrogenated silicon came out at a third of the measured value, and a bulk diamond-like carbon at under a tenth. Three carbon films read 0.8 to 1.5 at room temperature, and 0.4 to 0.9 at 100 K.", "at_300_k_w_per_m_k": 0.54, "along_x_y_and_z_at_300_k_w_per_m_k": [0.55, 0.534, 0.536], "by_temperature_w_per_m_k": {"100 K": 0.327, "150 K": 0.412, "200 K": 0.47, "250 K": 0.511, "300 K": 0.54, "400 K": 0.577, "500 K": 0.597, "600 K": 0.609}}, "dielectric_response": {"method": "Perturbation theory in r²SCAN+rVV10 by our DFT code, on a shifted 2×2×2 mesh, with the ions' part from the harmonic modes at Γ. One soft mode can dominate that part in a cell.", "known_error": "These weren't checked against measurements, and defect levels in a quenched cell's gap can inflate them. In 16 cells the electronic constant was a median 7% above that of a method in VASP, and the static one 11%.", "electronic_dielectric_constant": 10.0, "static_dielectric_constant": 12.9, "mean_born_charges_e": {"H": -0.59, "Si": 0.48}}, "run_times": ["r²SCAN+rVV10 relaxation, perturbation theory with a field and Allen–Feldman sums in our DFT code (147 atoms): 2,038 s on 16 vCPUs (AMD EPYC)."]}